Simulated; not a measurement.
{"formula": "BiOF", "space_group": "R-3m", "property": "relaxed structure and formation energy", "method": {"name": "r²SCAN", "program": "dft", "known_error": "On oxides and halides in our tests, it missed measured formation enthalpies by 0.07 eV per atom and volumes by 1% on average. Its competing phases and elements may have used any of our builds. Put on one zero, their energies agreed within 0.13 meV per atom in nine of ten, but about one magnetic run in fifty ended in another state."}, "notes": ["A learned potential took the relaxation's first steps, and DFT finished it. No distortion of lower symmetry was looked for, except any that an order of spins or orbitals brings, so the crystal may be unstable against one.", "The values with spin–orbit coupling rest on a further run, with no atom moved. All the others leave it out. In our tests on four compounds of Pb, formation energies lay 0.12 eV per atom below measured enthalpies on average without the coupling, and 0.03 below with it.", "The hull is built from a list of measured and predicted phases of these elements, in the same method. Most of those were relaxed by a learned potential and then loosely by DFT, which in a few left the potential's cell as it was.", "Without spin–orbit coupling, which lowers free atoms of Tl, Pb, Bi and Po, the cohesive energy is too high.", "The formation energy is relative to rhombohedral Bi, O₂ molecules and F₂ molecules.", "With spin–orbit coupling a gap in r²SCAN is usually too narrow, so it needn't be nearer the real one than the gap without."], "caution": "Some of these results are doubtful; see the notes after them.", "structure": {"cell": {"a": 3.985, "c": 20.259}, "sites": [["Bi", "6c", 0, 0, 0.2386], ["O", "6c", 0, 0, 0.1287], ["F", "6c", 0, 0, 0.3798]], "relaxed_in": "r²SCAN", "before_relaxation": {"source": "a calculated one from the Open Quantum Materials Database", "space_group": "R-3m", "cell": {"a": 3.975, "c": 20.016}, "sites": [["Bi", "6c", 0, 0, 0.2402], ["O", "6c", 0, 0, 0.127], ["F", "6c", 0, 0, 0.3752]]}}, "values": {"formation_energy_eV_per_atom": -1.914, "energy_above_hull_meV_per_atom": 32, "cohesive_energy_eV_per_atom": 3.91, "band_gap_eV": 3.53, "gap_is_direct": false, "least_direct_gap_eV": 3.68, "density_g_per_cm3": 8.72, "volume_Å3_per_atom": 15.48, "magnetic_order": "none", "formation_energy_with_spin_orbit_eV_per_atom": -1.742, "band_gap_with_spin_orbit_eV": 3.17, "least_direct_gap_with_spin_orbit_eV": 3.34, "dimensions_of_bonding": 3, "is_polar": false, "nearest_neighbours_Å": {"Bi–O": 2.22, "Bi–F": 2.5}, "neighbours": {"Bi": "4 O (1 at 2.22 and 3 at 2.40 Å) and 4 F (3 at 2.50 and 1 at 2.86 Å)", "O": "4 Bi (1 at 2.22 and 3 at 2.40 Å)", "F": "4 Bi (3 at 2.50 and 1 at 2.86 Å)"}, "shortest_distances_of_other_pairs_Å": {"Bi–Bi": 3.71}, "lowest_mixture_of_other_formulas": [{"formula": "Bi7O5F11", "space_group": "C2", "share_of_atoms": 0.697, "formation_energy_eV_per_atom": -2.198, "structure_is_from": "the Materials Project"}, {"formula": "Bi2O3", "space_group": "P2_1/c", "share_of_atoms": 0.303, "formation_energy_eV_per_atom": -1.284, "structure_is_from": "the Materials Project"}], "energy_above_that_mixture_meV_per_atom": 7}, "measured": ["Measured on BiOF (P4/nmm): band gap 3.64 eV (optical gap).", "Measured on BiOF (P4/nmm): band gap 3.93 eV (powder, diffuse reflectance).", "Measured on BiOF (P4/nmm): band gap 3.4 eV.", "Measured on BiOF (P4/nmm): band gap 3.6 eV (direct).", "Measured on BiOF (zavaritskite, P4/nmm): density 9 g/cm³ (synthetic).", "Measured on BiOF (E0_1 type, P4/nmm): density 9.1 g/cm³.", "Measured on BiOF (P4/nmm): volume 14.57 Å³/atom (diffraction)."], "notes_on_the_results": {"notes": ["Through its 4 O and 4 F, Bi shares edges with 12 Bi.", "The crystal lies 32 meV per atom above another structure of this formula, one built by analogy with a form of ScOF, in space group Pbcm. That structure has a formation energy of −1.946 eV per atom and 14.7 Å³ per atom, and is listed with 12 atoms in its primitive cell. On its own mesh of k-points, that structure's gap is 3.7 eV in r²SCAN.", "Another structure of this formula, a measured one (COD 1008842) in space group P4/nmm, lies 30 meV per atom below the crystal.", "No moments survive from a start with parallel spins.", "The band gap is indirect, from the zone-boundary point k = (0, 0.5, 1) to a point near k = (0.33, 0, 1.37). The least direct gap lies at a point near k = (0, 0.4, 1.39). Here k is in the reciprocal axes of the conventional cell.", "Without spin–orbit coupling, a wide gap in r²SCAN of an oxide of Bi is typically within about 10% of the measured edge of absorption."]}, "run_times": {"relaxation_and_ground_state": ["The learned potential PET-MAD, first guess at the structure, which DFT may not use (6 atoms): 12 s on 4 vCPUs (AMD EPYC).", "r²SCAN single point, 2 runs (6 atoms): 5 s (64 k-points) and 7 s (108 k-points, spin-polarised) on 4 vCPUs (Intel Xeon).", "r²SCAN relaxation, 2 runs (6 atoms): 12 s (108 k-points, 7 steps) and 12 s (500 k-points, 2 steps) on 4 vCPUs (Intel Xeon).", "r²SCAN single point with band energies, 3 runs (6 atoms, 108 k-points): from 7 s to 8 s (both of those: bands at 31 k-points) on 4 vCPUs (Intel Xeon), summing to 23 s.", "r²SCAN+SOC single point with band energies (6 atoms, 64 k-points, bands at 11 k-points): 9 s on 4 vCPUs (Intel Xeon).", "r²SCAN+SOC single point with band energies (6 atoms, 64 k-points, with a search for the band edges over many further k-points): 8 s on 16 vCPUs (Intel Xeon).", "Together these used 7.5 vCPU-minutes."]}}